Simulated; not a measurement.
{"formula": "Hg", "space_group": "Im-3m", "property": "band gap", "method": {"name": "HSE06, without phonons or spin–orbit coupling", "program": "dft", "known_error": "In our tests HSE06 closed several narrow gaps, of up to 0.3 eV, and an optical one of 0.75 eV. A zero can also be false where the real crystal has a lower symmetry."}, "values": {"band_gap_eV": 0.0, "band_gap_with_spin_orbit_eV": null}, "measured": ["Measured on Hg (solid, R-3m): band gap 0 eV (a metal, no gap)."], "structure": {"cell": {"a": 3.78}, "sites": [["Hg", "2a", 0, 0, 0]], "relaxed_in": "r²SCAN", "starting_structure": "a calculated one from the Materials Project"}, "ground_state": {"method": "r²SCAN", "program": "dft", "energy_above_hull_meV_per_atom": 0, "band_gap_eV": 0.0, "band_gap_with_spin_orbit_eV": 0.0, "magnetic_order": "none"}, "notes_on_the_results": {"notes": ["HSE06 with spin–orbit coupling wasn't run, since so plain a metal would have no gap with it either.", "The remaining notes are on the crystal's structure and ground state.", "The crystal's relaxation began in space group I-42d with 4 atoms in the primitive cell, and ended within 0.03 Å of the higher symmetry of space group Im-3m."]}, "run_times": {"this_property": ["HSE06 single point (1 atom, 8×8×8 k-mesh): 6 s on 16 vCPUs (AMD EPYC)."]}}